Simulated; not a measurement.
{"formula": "Li3AlGeO5", "space_group": "Pna2_1", "property": "dielectric response", "method": {"name": "r²SCAN perturbation theory, at 0 K", "program": "dft", "known_error": "In our tests against measurements, in r²SCAN, electronic permittivities of main-group and closed-shell compounds were typically 4% too high (65 crystals), and static ones under 20 were 4% off (85, mostly measured at room temperature)."}, "notes": ["The indices and the reflectance, at normal incidence, hold well below the gap and above the vibrations, and the polarisability is by Clausius and Mossotti's relation. A single permittivity is a mean over directions, and the single index and the reflectance follow from the mean electronic permittivity. The principal indices are listed lowest first, and the birefringence is their spread.", "Tensors have x along a and y in the plane of a and b, and a Born tensor is that of the atom at its site's listed position, with a row for each direction of the field. An element's sites are numbered in the structure's order.", "The listed frequencies are harmonic, at Γ and transverse, with each degenerate set given once. Stability away from Γ wasn't calculated.", "The static permittivity is for a cell that keeps its shape, so it leaves out any part from a piezoelectric strain.", "The remaining notes are on the crystal's structure and ground state.", "The gap in r²SCAN is typically 20 to 30% too narrow, by our tests."], "values": {"static_permittivity": 6.14, "electronic_permittivity": 2.77, "ionic_permittivity": 3.37, "refractive_index": 1.66, "principal_refractive_indices": [1.655, 1.657, 1.678], "birefringence": 0.023, "reflectance_below_the_gap": 0.062, "electronic_polarisability_Å3_per_formula_unit": 9.14, "static_permittivity_tensor": [[5.78, 0, 0], [0, 5.77, 0], [0, 0, 6.87]], "electronic_permittivity_tensor": [[2.74, 0, 0], [0, 2.74, 0], [0, 0, 2.82]], "born_charges_e": [{"site": "Li1", "mean": 1.02, "tensor": [[1.07, 0.09, 0.03], [-0.08, 0.97, -0.08], [-0.03, 0.06, 1.02]]}, {"site": "Li2", "mean": 1.02, "tensor": [[1.04, -0.11, -0.01], [0.07, 1.02, 0.01], [0.01, -0.01, 1.01]]}, {"site": "Li3", "mean": 1.03, "tensor": [[0.97, 0.04, -0.04], [-0.04, 1.09, 0.03], [0.07, -0.01, 1.04]]}, {"site": "Al", "mean": 2.6, "tensor": [[2.62, -0.01, 0.06], [0.12, 2.48, 0.2], [-0.14, -0.25, 2.71]]}, {"site": "Ge", "mean": 2.97, "tensor": [[2.78, -0.08, 0.05], [-0.04, 2.96, -0.07], [-0.02, 0.06, 3.18]]}, {"site": "O1", "mean": -1.79, "tensor": [[-2.07, -0.21, 0.05], [-0.33, -1.72, -0.06], [0, -0.04, -1.56]]}, {"site": "O2", "mean": -1.65, "tensor": [[-1.96, -0.08, 0.15], [0.01, -1.47, 0.01], [0.1, 0.02, -1.51]]}, {"site": "O3", "mean": -1.64, "tensor": [[-1.58, 0.15, -0.05], [0.29, -1.84, 0.15], [-0.05, 0.12, -1.5]]}, {"site": "O4", "mean": -1.81, "tensor": [[-1.52, -0.31, -0.18], [-0.31, -1.85, -0.37], [-0.14, -0.3, -2.05]]}, {"site": "O5", "mean": -1.77, "tensor": [[-1.34, 0.14, -0.14], [0.14, -1.62, 0.26], [-0.2, 0.38, -2.35]]}], "infrared_active_frequencies_cm-1": [78, 85, 90, 130, 146, 147, 176, 184, 214, 224, 228, 235, 242, 246, 262, 268, 275, 281, 303, 306, 307, 311, 319, 324, 325, 328, 336, 346, 357, 359, 360, 362, 372, 378, 379, 387, 392, 393, 394, 394, 396, 399, 404, 416, 422, 428, 429, 443, 447, 460, 461, 463, 477, 482, 493, 501, 505, 512, 513, 514, 525, 525, 535, 537, 546, 562, 608, 609, 616, 634, 636, 681, 726, 727, 728, 759, 778, 780, 791, 802, 802, 802, 803, 810, 818, 847, 860], "permittivity_that_each_adds": [0.0, 0.0, 0.0, 0.0, 0.0, 0.0, 0.0, 0.0, 0.01, 0.01, 0.0, 0.02, 0.02, 0.0, 0.0, 0.01, 0.02, 0.0, 0.04, 0.0, 0.03, 0.01, 0.01, 0.01, 0.0, 0.0, 0.02, 0.02, 0.0, 0.25, 0.05, 0.01, 0.16, 0.0, 0.01, 0.02, 0.02, 0.21, 0.01, 0.17, 0.35, 0.12, 0.0, 0.1, 0.02, 0.11, 0.0, 0.09, 0.0, 0.04, 0.03, 0.01, 0.01, 0.0, 0.03, 0.01, 0.07, 0.07, 0.12, 0.17, 0.0, 0.05, 0.01, 0.0, 0.01, 0.0, 0.1, 0.01, 0.06, 0.02, 0.0, 0.04, 0.03, 0.15, 0.0, 0.09, 0.02, 0.07, 0.0, 0.07, 0.0, 0.0, 0.04, 0.06, 0.0, 0.0, 0.0], "other_optical_frequencies_cm-1": [94, 114, 136, 190, 238, 257, 281, 293, 327, 343, 360, 376, 388, 403, 408, 431, 441, 448, 453, 500, 524, 532, 546, 638, 690, 731, 783, 791, 803, 877], "highest_polar_longitudinal_frequency_cm-1": 914}, "structure": {"cell": {"a": 5.381, "b": 15.744, "c": 4.874}, "sites": [["Li", "4a", 0.1607, 0.0036, 0], ["Li", "4a", 0.1652, 0.1987, 0.0027], ["Li", "4a", 0.1798, 0.5991, 0.0026], ["Al", "4a", 0.1738, 0.7983, 0.0033], ["Ge", "4a", 0.1604, 0.4029, 0.9987], ["O", "4a", 0.1396, 0.2113, 0.4079], ["O", "4a", 0.1471, 0.6032, 0.4003], ["O", "4a", 0.1831, 0.9928, 0.3965], ["O", "4a", 0.1851, 0.8094, 0.3674], ["O", "4a", 0.1877, 0.3909, 0.3634]], "relaxed_in": "r²SCAN", "starting_structure": "a calculated one from the Materials Project"}, "ground_state": {"method": "r²SCAN", "program": "dft", "energy_above_hull_meV_per_atom": 0, "magnetic_order": "none"}, "notes_on_the_results": {"notes": ["Of the 3.37 that the ions add to the mean permittivity, 0.35 comes from the vibration at 396 cm⁻¹ (kinetic energy 52% Li, 32% O and 11% Al). The lowest vibration that adds 0.1 or more is at 359 cm⁻¹ (79% Li and 20% O), and adds 0.25. The polar vibrations' mean frequency, weighted by what each adds and taken over inverse squares, is 442 cm⁻¹. That leaves out those under 303 cm⁻¹, which together add only 0.09.", "The lowest optical vibration's kinetic energy is 40% O, 33% Ge and 20% Al, and the highest one's 66% O and 28% Al."]}, "run_times": {"this_property": ["r²SCAN DFPT Γ-point phonons, permittivity and Born charges with their ground state (40 atoms, 24 k-points, further k-points of its own for the field's response): 76 s on 16 vCPUs (AMD EPYC)."]}}